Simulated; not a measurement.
{"formula": "Sc3Ir4Zn", "space_group": "R-3m", "property": "Mössbauer parameters", "of": {"nucleus": "193Ir"}, "method": {"name": "r²SCAN", "program": "dft", "known_error": "These runs use's own PAW data, which differ from the ground state's."}, "notes": ["Spin–orbit coupling is left out, which can move the gradients at and beside Ir. In our tests it moved some heavy elements' by next to nothing, and Bi's in Bi₂Se₃ by over half."], "caution": "The crystal's structure or ground state is in some doubt; see the notes after the results.", "values": {"sites": {"Ir1": {"isomer_shift_mm_per_s": 0.26, "quadrupole_splitting_mm_per_s": 1.76, "Vzz_1e21_V_per_m2": 11.4, "asymmetry": 0, "Vzz_axis": "along c (towards a neighbouring Sc)"}, "Ir2": {"isomer_shift_mm_per_s": 0.75, "quadrupole_splitting_mm_per_s": -1.06, "Vzz_1e21_V_per_m2": -6.86, "asymmetry": 0, "Vzz_axis": "along c (along its bonds to Sc and Zn)"}}, "mean_isomer_shift_mm_per_s": 0.5}, "structure": {"cell": {"a": 4.472, "c": 21.842}, "sites": [["Sc", "3a", 0, 0, 0], ["Sc", "6c", 0, 0, 0.246], ["Ir", "6c", 0, 0, 0.1248], ["Ir", "6c", 0, 0, 0.3756], ["Zn", "3b", 0, 0, 0.5]], "relaxed_in": "r²SCAN", "starting_structure": "a guess, made by putting other elements into another crystal's structure, and relaxing or resizing it with learned potentials"}, "ground_state": {"method": "r²SCAN", "program": "dft", "energy_above_hull_meV_per_atom": 14, "magnetic_order": "none"}, "notes_on_the_results": {"notes": ["The parameters are for atoms at rest. Velocities are for the γ ray of 73 keV. The splitting has the sign of eQVzz, for the ground level's tabulated quadrupole moment Q of +751 mb (Stone, IAEA, INDC(NDS)-0833, 2021). A site's number counts its element's sites in the structure's order.", "By Löwdin's projections in the DFT code, Ir1's d orbitals hold 8.24 electrons, and dxy + dx²−y² − (dxz + dyz)/2 − dz² is +0.05, with z along the axis of Vzz; Ir2's d orbitals hold 8.16 electrons, and dxy + dx²−y² − (dxz + dyz)/2 − dz² is −0.03, with z along the axis of Vzz. These counts move charge from anions to cations, so they compare only between sites with like neighbours, and to about 0.03 electron. A positive imbalance makes Vzz more positive, but uneven p orbitals, which aren't counted, often outweigh it.", "The isomer shift is against Ir metal, from the density at the nucleus by a straight line that is fitted to the measured shifts of 7 sites. So few sites make the known error itself unsure, and five of them are complex ions, which we calculated in salts of our own choice.", "The remaining notes are on the crystal's structure and ground state.", "Another structure of this formula, one from Alexandria in space group P4/mmm, lies 11 meV per atom below the crystal."]}, "run_times": {"this_property": ["r²SCAN single point with electric field gradients (8 atoms, 2,916 k-points): 51 s on 4 vCPUs (Intel Xeon).", "r²SCAN single point with electric field gradients on a coarser k-mesh as a check (8 atoms, 1,372 k-points): 40 s on 4 vCPUs (Intel Xeon).", "r²SCAN single point (8 atoms, 864 k-points): 29 s on 4 vCPUs (AMD EPYC).", "Together these used 8.0 vCPU-minutes."]}}